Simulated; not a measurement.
{"formula": "MnFeZn6", "space_group": "P4/mmm", "property": "optical response and colour of a metal", "method": {"name": "r²SCAN", "program": "dft", "known_error": "In our tests on 21 metals, its reflectance near 633 nm missed the measured one by 4 percentage points in the median, but by 19 to 28 in copper, TiN and AuAl₂, and in an earlier test by 38 in VN."}, "notes": ["The spectrum is that of independent particles, without local fields or spin–orbit coupling. The free electrons' damping isn't calculated, but taken as 0.1 eV. The transitions between bands are smeared by 0.1 eV, and their lifetimes, which would smooth peaks and dips, are left out.", "A reflectance is a flat surface's at normal incidence, and the colour is that of its mirror reflection in daylight. They and ε are means over polarisations. The film is free-standing and has that mean ε, and the sunlight is AM1.5G. The sphere is far smaller than the wavelength, and a value for a range is a mean over photon energy.", "These are the figures of the magnetic order that is given, and can change much with that order. The plasma energy and colour can be far off if the moments are false.", "The lowest plasmon is taken as the first energy at which ε₁ rises through zero with an ε₂ under 2, or under 5 if that zero is sharp. The strongest peak of energy loss can lie far higher. Over 8 eV ε₁ often grazes zero, so the plasmon can be many eV wide, and another zero could have counted. Its energy hasn't been tested against measurement.", "The remaining notes are on the crystal's structure and ground state.", "r²SCAN puts the magnetic metals Cr, Fe and Co too low in energy beside many of their compounds, so one that has been made can seem unstable, most of all where that element is among its competing phases.", "r²SCAN can give a metal moments that are too large, or that the real one lacks, and can choose the wrong order."], "values": {"unscreened_plasma_energy_of_free_electrons_eV": 6.89, "least_unscreened_plasma_energy_over_polarisations_eV": 6.78, "polarisation_of_plasmon_and_onset": "none, as they are those of the mean ε", "lowest_plasmon_eV": 13.94, "interband_onset_eV": null, "reflectance_percent": {"450 nm": 49, "550 nm": 50, "633 nm": 52, "650 nm": 52}, "permittivity_at_633_nm": {"ε1": -1.6, "ε2": 15}, "interband_ε2": {"0.5 eV": 49, "0.75 eV": 23, "1 eV": 16, "1.25 eV": 11, "1.5 eV": 8.2, "2 eV": 15, "3 eV": 12, "5 eV": 10}, "plasmonic_quality_−ε1/ε2_at_633_nm": 0.11, "colour_CIELAB": {"L*": 76, "a*": 1, "b*": 1, "C*": 2}, "sunlight_absorbed_by_an_opaque_piece_percent": 36, "daylight_through_a_10_nm_film_percent": 29, "width_of_hyperbolic_range_eV": 0.0, "absorption_of_a_small_sphere_in_water_um2_per_um3": {"400 to 700 nm": 18, "700 to 1350 nm": 6.9}, "mean_interband_ε2_from_800_to_2500_nm": 19}, "structure": {"cell": {"a": 5.381, "c": 3.714}, "sites": [["Mn", "1a", 0, 0, 0], ["Fe", "1c", 0.5, 0.5, 0], ["Zn", "2f", 0, 0.5, 0], ["Zn", "4k", 0.2544, 0.2544, 0.5]], "relaxed_in": "r²SCAN", "starting_structure": "a calculated one from the Alexandria database"}, "ground_state": {"method": "r²SCAN", "program": "dft", "energy_above_hull_meV_per_atom": 4, "magnetic_order": "ferromagnetic"}, "notes_on_the_results": {"notes": ["The free electrons' plasma energy is 6.89 eV (6.8 across c and 7.1 along c). The mean ε₁ first rises through zero at 3.09 eV, but with an ε₂ of 12 that is too damped to count as a plasmon. The lowest zero that is sharp, or has little loss, is the plasmon at 13.94 eV.", "Up to 8 eV, the mean ε₂ of the transitions between bands has local peaks of 15 at 2.2 eV and 15 at 3.8 eV. It is already over 1 at 0.3 eV, the lowest energy that is looked at, so no onset is given. A clear window, in which it stays under 1 just above the plasmon, is looked for only where the plasmon lies under 5 eV.", "At 633 nm, depending on the polarisation, it reflects 51% across c and 53% along c, a contrast of 3 points by the unrounded values.", "The absorption of a small sphere of it in water has no strong, clear peak between 0.5 and 5 eV, but rises to 51 μm² per μm³ by 5 eV. The sphere's plasmon needs ε₁ near −3.5 and a small ε₂.", "From 3.03 eV to 3.27 eV, ε₁ is negative for one polarisation and positive for another, and that is the widest of several such stretches. But to count as hyperbolic it has to be larger in size than ε₂ in both, and no such range is 0.05 eV wide. Within that stretch it comes nearest at 3.12 eV, where ε is 0.49 + 12i across c and −0.52 + 12i along c."]}, "run_times": {"this_property": ["r²SCAN single point with independent-particle optics (8 atoms, 800 k-points, 200-point k-mesh for the optics, 101 bands, k·p interpolation between the k-points, spin-polarised): 1.8 min on 4 vCPUs (AMD EPYC)."]}}